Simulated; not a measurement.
{"formula": "Zr(H2PO4)(PO4)·2H2O", "space_group": "P2_1", "property": "relaxed structure and formation energy", "method": {"name": "r²SCAN+rVV10", "program": "dft", "known_error": "On layered crystals in our tests, it missed measured formation enthalpies by 0.08 eV per atom and volumes by 1.9% on average. Its competing phases and elements may have used any of our builds. Put on one zero, their energies agreed within 0.13 meV per atom in nine of ten, but about one magnetic run in fifty ended in another state."}, "notes": ["The hull is built from a list of measured and predicted phases of these elements, in the same method. Most of those were relaxed by a learned potential and then loosely by DFT, which in a few left the potential's cell as it was.", "In our tests the cohesive energies of 22 transition metals missed by 0.4 eV per atom on average, and a compound carries its elements' errors in proportion.", "The formation energy leaves out zero-point energy, which matters with so much hydrogen.", "A label such as H1 counts that element's sites, in the structure's order.", "Our list of phases has no other structure of this formula, so none was compared.", "The gap in r²SCAN+rVV10 is typically 20 to 30% too narrow, by our tests."], "caution": "Some of these results are doubtful; see the notes after them.", "structure": {"cell": {"a": 5.384, "b": 6.604, "c": 12.225, "beta": 101.04}, "sites": [["Zr", "2a", 0.1814, 0.0026, 0.369], ["H", "2a", -0.0576, 0.8523, 0.9711], ["H", "2a", 0.0051, 0.9206, 0.0948], ["H", "2a", 0.1675, 0.431, 0.2221], ["H", "2a", 0.111, 0.5953, 0.1274], ["H", "2a", 0.3535, 0.9218, 0.0385], ["H", "2a", 0.4847, 0.5933, 0.1855], ["P", "2a", 0.245, 0.5037, 0.4423], ["P", "2a", 0.3814, 0.4095, 0.8087], ["O", "2a", 0.0825, 0.4995, 0.5321], ["O", "2a", 0.1157, 0.4955, 0.775], ["O", "2a", 0.0649, 0.8334, 0.041], ["O", "2a", 0.1859, 0.3187, 0.3652], ["O", "2a", 0.1864, 0.6916, 0.3693], ["O", "2a", 0.2137, 0.4761, 0.1526], ["O", "2a", 0.3553, 0.175, 0.7958], ["O", "2a", 0.4678, 0.466, 0.9345], ["O", "2a", 0.4296, -0.0066, 0.257], ["O", "2a", 0.4752, 0.0027, 0.502]], "relaxed_in": "r²SCAN+rVV10", "before_relaxation": {"source": "a measured one from the Crystallography Open Database", "space_group": "P2_1", "cell": {"a": 5.375, "b": 6.626, "c": 12.395, "beta": 98.66}, "sites": [["Zr", "2a", 0.208, 0, 0.3763], ["H", "2a", 0.025, 0.857, 0.978], ["H", "2a", 0.031, 0.88, 0.102], ["H", "2a", 0.144, 0.436, 0.206], ["H", "2a", 0.2, 0.578, 0.106], ["H", "2a", 0.414, 0.936, 0.055], ["H", "2a", 0.499, 0.63, 0.174], ["P", "2a", 0.243, 0.503, 0.441], ["P", "2a", 0.361, 0.449, 0.806], ["O", "2a", 0.059, 0.5, 0.5256], ["O", "2a", 0.086, 0.495, 0.7659], ["O", "2a", 0.135, 0.832, 0.052], ["O", "2a", 0.193, 0.313, 0.366], ["O", "2a", 0.196, 0.685, 0.364], ["O", "2a", 0.206, 0.448, 0.136], ["O", "2a", 0.362, 0.205, 0.825], ["O", "2a", 0.429, 0.537, 0.923], ["O", "2a", 0.458, 0.004, 0.2645], ["O", "2a", 0.485, 0.001, 0.4979]]}}, "values": {"formation_energy_eV_per_atom": -2.02, "energy_above_hull_meV_per_atom": 14, "cohesive_energy_eV_per_atom": 4.95, "band_gap_eV": 5.31, "gap_is_direct": false, "least_direct_gap_eV": 5.32, "density_g_per_cm3": 2.48, "volume_Å3_per_atom": 11.23, "magnetic_order": "none", "dimensions_of_bonding": 2, "is_polar": true, "nearest_neighbours_Å": {"H–O": 0.97, "P–O": 1.52, "Zr–O": 2.03}, "neighbours": {"Zr": "6 O at 2.03 to 2.14 Å [ZrO₆ octahedron, angles 86 to 93°]", "H1, H2, H3 and H4": "1 O at 0.97 to 0.98 Å, facing 1 O at 1.78 to 1.90 Å (O–H···O 149 to 162°)", "H5 and H6": "1 O at 1.00 to 1.01 Å, facing 1 O at 1.63 to 1.67 Å (O–H···O 160 to 176°)", "P1 and P2": "4 O at 1.52 to 1.56 Å", "O1, O2, O4, O5, O9 and O10": "1 P at 1.52 to 1.54 Å and 1 Zr at 2.03 to 2.14 Å (P–O–Zr 138 to 171°)", "O3 and O6": "2 H at 0.97 to 0.98 Å (105 to 107° apart)", "O7 and O8": "1 H at 1.00 to 1.01 Å and 1 P at 1.56 Å"}, "lowest_mixture_of_other_formulas": [{"formula": "Zr(HPO4)2·H2O", "space_group": "P2_1/c", "share_of_atoms": 0.842, "formation_energy_eV_per_atom": -2.216, "structure_is_from": "the Materials Project"}, {"formula": "H2O", "space_group": "R-3", "share_of_atoms": 0.158, "formation_energy_eV_per_atom": -1.067, "structure_is_from": "the Materials Project"}], "energy_above_that_mixture_meV_per_atom": 14}, "measured": ["Measured at an unlisted temperature: a = 5.375 Å, b = 6.626 Å, c = 12.395 Å and β = 98.66° (Zeitschrift für Kristallographie 216, 326, 2001; COD 8103780). The relaxed volume is 2.2% smaller. In the measured cell, the relaxed fractional coordinates put the farthest atom 0.60 Å from its measured place.", "Measured: density 2.43 g/cm³ (γ).", "Measured on Zr(HPO4)2(H2O)2 (phase not stated): formation enthalpy -3741.2 kJ/mol (298 K).", "Measured: volume 11.48 Å³/atom (diffraction)."], "notes_on_the_results": {"notes": ["DFT reaches this structure both by itself and after a learned potential has taken the relaxation's first steps. No distortion of lower symmetry was looked for, except any that an order of spins or orbitals brings, so the crystal may be unstable against one.", "The crystal's relaxation moved far from the starting structure.", "Through its 6 O, Zr shares corners with 6 P. Through its 4 O, P1 shares corners with 4 Zr. Through its 4 O, P2 shares corners with 2 Zr.", "The strongest bonds, judged by their lengths, form layers and separate H₂O groups, and the shortest contact between those is H–O at 1.63 Å. Between atoms other than H it is O–O at 2.63 Å.", "The formation energy is relative to ω-Zr (lower in r²SCAN+rVV10 than its usual form), H₂ molecules, black P (measured enthalpies usually start from red P or else from white P, which lies higher) and O₂ molecules.", "The relaxed crystal is itself among the listed phases, one from the Materials Project, and the Materials Project or the COD lists a sample in its space group.", "No moments survive from a start with parallel spins.", "The band gap is indirect, from Γ to a point near k = (0, 0.2, 0.5). The least direct gap lies at Γ. Here k is in the reciprocal axes of the conventional cell."]}, "run_times": {"relaxation_and_ground_state": ["The learned potential PET-MAD, first guess at the structure, which DFT may not use (38 atoms): 24 s on 4 vCPUs (AMD EPYC).", "r²SCAN+rVV10 single point, 2 runs (38 atoms, 24 k-points, spin-polarised): 9 to 11 s each on 16 vCPUs (AMD EPYC).", "r²SCAN+rVV10 relaxation, 2 runs (38 atoms): 16 s (96 k-points, 2 steps) and 33 s (24 k-points, 11 steps) on 16 vCPUs (AMD EPYC).", "r²SCAN+rVV10 relaxation, 2 runs (38 atoms, 16 k-points): 32 s (3 steps) and 55 s (10 steps) on 4 vCPUs (Intel Xeon).", "r²SCAN+rVV10 single point with band energies, 2 runs (38 atoms, 24 k-points): 55 s (bands at 76 k-points) and 56 s (bands at 32 k-points) on 4 vCPUs.", "Together these used 33 vCPU-minutes."]}}